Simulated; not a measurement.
{"formula": "BaCaPt2", "space_group": "P-6m2", "property": "orbital make-up of the electronic states", "method": {"name": "r²SCAN, with Löwdin's projections of the states", "program": "our DFT code", "known_error": "In our tests on 61 crystals, our DFT code and VASP agreed within 0.05 eV on a centre and 1 point on a share nine times in ten, but another choice of orbitals often changes a share by 10 to 60% of itself, and typically moves a centre by 0.1 eV, or by 0.3 for an early metal's d and 0.7 for a metal's p."}, "notes": ["Our DFT code projects the states on free atoms' orbitals, made orthogonal by Löwdin's method, and our own script averages over energy, so counts and shares are approximate.", "A shell's centre is the mean energy of the middle 80% of its filled states, over all its element's atoms, and its marks are the means around their 10% and 90% points. Its count includes its share of the bonds, so a formally empty shell has one too.", "Energies are from the Fermi level, and states are counted down to −12 eV, or −17 for Ba 5p. A shell may have gaps between its marks, so its centre is a mean and needn't be a level. Weight in a distant band can pull a mark far out, and the centre too.", "Densities of states are of both spins, and are converged to about 5%, except beside narrow peaks and in dips. Those at the Fermi level are averaged over about 0.1 eV, so beside a steep edge they take in its tail.", "The rest of the states lies in shells that aren't named, such as most elements' outer s, or in no orbital, as between the atoms. Most metals' empty p shells aren't projected on, so their neighbours' counts and shares take in part of that weight.", "The empty d shells of Ba and Ca are projected on for the shares, and not for the counts.", "The d shells of Ba and Ca are wide enough to take in part of the neighbours' states, so their weight at the Fermi level can be too high.", "These states are calculated without spin–orbit coupling, which would split Ba 5p and Pt 5d."], "structure": {"cell": {"a": 4.811, "c": 5.467}, "sites": [["Ba", "1a", 0, 0, 0], ["Ca", "1d", "1/3", "2/3", 0.5], ["Pt", "2i", "2/3", "1/3", 0.2563]], "relaxed_in": "r²SCAN", "starting_structure": "a calculated one from the Open Quantum Materials Database"}, "values": {"filled_shells": {"Ba 5p": {"electrons_per_atom": 6.0, "centre_eV": -13.41, "lower_mark_eV": -13.5, "upper_mark_eV": -12.5}, "Pt 5d": {"electrons_per_atom": 9.4, "centre_eV": -2.83, "lower_mark_eV": -3.9, "upper_mark_eV": -1.6}}, "states_at_the_fermi_level_per_eV_per_atom": 0.33, "mean_states_per_eV_per_atom_in_ranges_from_the_fermi_level": {"−1.5 to 0 eV": 0.47, "−0.3 to 0 eV": 0.3, "0 to 0.3 eV": 0.42, "0 to 1.5 eV": 0.48}, "shares_at_the_fermi_level_percent": {"Ba 5d": 40, "Pt 5d": 11, "Ca 3d": 11, "the rest": 38}, "states_at_the_fermi_level_per_eV_per_atom_of_its_element": {"Ba 5d": 0.53, "Ca 3d": 0.14, "Pt 5d": 0.076}}, "ground_state": {"method": "r²SCAN", "program": "our DFT code", "energy_above_hull_meV_per_atom": 65, "magnetic_order": "none"}, "notes_on_the_results": {"notes": ["Within 1.5 eV of the Fermi level the density of states, per eV and atom and averaged over about 0.1 eV, is highest (1.15) at −1.15 eV. Within 1.5 eV of the Fermi level it is lowest (0.17) at −0.90 eV."]}, "run_times": {"this_property": ["Our DFT code, r²SCAN single point with density of states, 2 runs (4 atoms, 567 k-points, 3,072-point k-mesh for the density of states): 42 to 50 s each on 4 vCPUs (Intel Xeon).", "Of these, the runs added for the analysis of the shells (methods run: r²SCAN) used 2.8 vCPU-minutes.", "Of these, the runs added for the analysis of the Fermi level (methods run: r²SCAN) used 3.3 vCPU-minutes.", "A calculation may also rest on runs that weren't added for it."]}}